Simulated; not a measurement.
{"formula": "Sr2RhRuO8", "space_group": "P1", "property": "magnetic ground state among collinear orders", "method": {"name": "r²SCAN", "program": "dft", "known_error": "On insulators without a U in our tests, it told rightly whether a magnet has a net moment or is an antiferromagnet in 124 of 135, missed measured ordered moments by 0.4 μB on average, and gave an order to 9 of 22 that really have none. Its competing phases and elements may have used any of our builds. Put on one zero, their energies agreed within 0.13 meV per atom in nine of ten, but about one magnetic run in fifty ended in another state."}, "notes": ["The moments are spins alone, and a site's is that within a sphere whose radius is about 0.4 of its atom's shortest bond. That holds only a third to three quarters of a 4d or 5d ion's spin.", "A label such as O5 counts that element's sites, in the structure's order.", "The ground state leaves out spin–orbit coupling, which is strong on Rh and Ru, and can change or remove the moments, and with them the order and any gap."], "caution": "Some of these results are doubtful; see the notes after them.", "values": {"magnetic_order": "antiferromagnetic", "kind_of_order_is_decided_in_this_method": true, "net_moment_μB_per_formula_unit": 0.0, "site_moments_μB": {"Rh": [0.84, -0.84], "Ru": [0.33, -0.33], "O5": [0.36, -0.36], "O2": [0.33, -0.33], "O6": [0.06, -0.06], "O1": [0.15, -0.15], "O8": [0.04, -0.04], "O4": [0.04, -0.04], "O7": [0.1, -0.1], "O3": [0.06, -0.06]}, "list_of_orders_from_another_structure_or_filling": [{"order": "the ground state's order (spins opposed in half of the Rh–Ru pairs at 3.01 Å, none of the Rh–Rh pairs at 5.30 Å and all at 6.14 Å)", "energy_meV_per_magnetic_atom": -35}, {"order": "spins opposed in half of the Rh–Ru pairs at 3.01 Å, all of the Rh–Rh pairs at 5.30 Å and all at 6.14 Å", "energy_meV_per_magnetic_atom": -35}, {"order": "spins opposed in half of the Rh–Ru pairs at 3.01 Å, all of the Rh–Rh pairs at 5.30 Å and none at 6.14 Å", "energy_meV_per_magnetic_atom": -34}, {"order": "spins opposed in all of the Rh–Ru pairs at 3.01 Å, none of the Rh–Rh pairs at 5.30 Å and all at 6.14 Å", "energy_meV_per_magnetic_atom": -16.4}, {"order": "Rh opposed to Ru (spins opposed in all of the Rh–Ru pairs at 3.01 Å, none of the Rh–Rh pairs at 5.30 Å and none at 6.14 Å)", "energy_meV_per_magnetic_atom": -16.2}, {"order": "parallel spins", "energy_meV_per_magnetic_atom": 0}]}, "structure": {"cell": {"a": 5.275, "b": 5.995, "c": 6.172, "alpha": 76.57, "beta": 68.54, "gamma": 75.9}, "sites": [["Sr", "1a", 0, 0, 0], ["Sr", "1a", 0.2584, 0.3503, 0.3197], ["Rh", "1a", 0.6307, 0.1909, 0.656], ["Ru", "1a", 0.6192, 0.6839, 0.6522], ["O", "1a", 0.3992, 0.5248, 0.5922], ["O", "1a", 0.4082, 0.1596, 0.9731], ["O", "1a", 0.4079, 0.9822, 0.6015], ["O", "1a", 0.4633, 0.6384, 0.9607], ["O", "1a", 0.8001, 0.234, 0.3279], ["O", "1a", 0.8384, 0.8858, 0.7083], ["O", "1a", 0.8665, 0.3596, 0.7115], ["O", "1a", 0.8716, 0.6943, 0.3662]], "relaxed_in": "r²SCAN", "starting_structure": "a calculated one from the Alexandria database"}, "ground_state": {"method": "r²SCAN", "program": "dft", "energy_above_hull_meV_per_atom": 117}, "notes_on_the_results": {"notes": ["By their coarse meshes of k-points, the list's energies can be several meV off.", "The runs in the list of orders had another structure, spin state or filling of the orbitals than the ground state, so their energies don't measure the coupling of its spins.", "The crystal's relaxation began in space group P-1 with 12 atoms in the primitive cell, and didn't keep that symmetry.", "Spins are parallel out to 5.27 Å, and opposed in all of the Rh–Rh pairs at 6.00 Å and in all at 6.17 Å. The spins form alternating (011) layers, 4.4 Å apart.", "This is the lowest state found from 16 collinear starts. The list's distances and energies, per Rh, are from rougher runs with fewer k-points, on the structure to which parallel spins first relaxed. With the two compared states relaxed and with the full k-points, this state lies 44 meV per Rh below parallel spins. The list leaves out further states, from −16.8 up. In the list, the states at −16.4, −16.2 and 0 are metals.", "This order ends lower than in the list, after a relaxation that strains the crystal by up to 1.7% and shifts atoms by up to 0.24 Å.", "Parallel spins gain 48 meV per Rh when they are relaxed from this order's own structure. The comparison of the orders is with that state, on a finer k-mesh than the other final runs', on whose own mesh it lies 45 meV per Rh above this one.", "Without a U, the gap in r²SCAN of a compound with moments on an open d shell can be several times too narrow."]}}